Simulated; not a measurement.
{"formula": "SrTe", "space_group": "Fm-3m", "property": "the elastic constants, and the bulk, shear and Young's moduli", "method": {"name": "small strains, starting from the crystal as relaxed in revPBE+D3", "program": "our DFT code", "run_in": "revPBE+D3", "as_run": ["Our DFT code strained the relaxed crystal, in revPBE+D3."], "in_general": "The cell is strained slightly along each independent direction, its atoms are relaxed, and the elastic constants are read from the stresses, in the ground state's own method and magnetic order. The moduli are Hill's means for a dense polycrystal at 0 K. They say how a perfect crystal gives at first, and nothing of when it yields or breaks. Our DFT code, VASP or ABINIT gives the forces and stresses, and our own scripts fit the constants to them. Outside our DFT code they also relax the atoms, and they correct VASP's stress for its cutoff."}, "notes": ["Our DFT code strained the relaxed crystal, in revPBE+D3."], "structure": {"cell": {"a": 6.6}, "sites": [["Sr", "4a", 0, 0, 0], ["Te", "4b", 0.5, 0.5, 0.5]], "relaxed_in": "revPBE+D3", "starting_structure": "a calculated one from the Materials Project"}, "values": {"bulk_modulus_in_GPa": 36, "shear_modulus_in_GPa": 22, "Young's_modulus_in_GPa": 56}, "notes_on_the_results": {"notes": ["Elastic constants in GPa (atoms relaxed under strains of about 1%): C₁₁ = 92.6, C₁₂ = 7.4, C₄₄ = 14.2.", "A polycrystal, by Hill's mean: bulk modulus 35.8 GPa, shear modulus 22.5 GPa, Young's modulus 55.8 GPa, Poisson's ratio 0.24."]}, "run_times": {"this_calculation": ["Our DFT code, revPBE+D3 relaxation in a fixed cell for the elastic constants, 2 runs (2 atoms, 6×6×6 k-mesh, 1 step): 2 to 3 s each on 4 vCPUs."]}}